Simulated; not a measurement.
{"material": "ZrO2 with Zn on 3.12% of the cation sites and compensating vacancies on 1.56% of the O sites, as a (111) film at -2% biaxial strain", "series": ["ZrO2 with 1 X on cation sites and 1 anion vacancy, in a cell of 32 formula units, as a (111) film at -2% strain: the element X changes", "ZrO2 with 1 Zn on cation sites and 1 anion vacancy, in a cell of 32 formula units, as a (111) film: the strain changes"], "method": "Plane-wave PAW DFT in our DFT code, with static nuclei, in a neutral periodic cell of 32 formula units, Zr31ZnO63. Structures were searched with the learned potential PET-MAD, which also proposed the steps, and relaxed on r²SCAN+rVV10's forces at the k-point (¼, ¼, ¼). Values in r²SCAN, PBEsol and LDA are each relaxed again in that functional, on its own lattice, and HSE06's are single points on the r²SCAN+rVV10 structures. Energies, gaps and charges are taken on four k-points that include Γ, after a search for lower electronic states, which also tries spin in the main method, and in the others if the gap is narrow. A gap is between the last filled and the first empty level there, a defect's included. The smooth cutoff is centred at 570 eV, or 510 eV in HSE06. The film is a bulk cell with no surfaces, whose plane is held at this strain from the same composition's stress-free polar phase (positive is tensile). It can stretch and shear out of that plane. The polar phase's long axis is a, its polar and spacer layers alternate along b, and its polar axis is c. Space groups are those of the pure oxides. Each phase was tested for a plateau by relaxing its atoms further, towards 0.001 eV/Å, and then its cell if they moved, and any fall of over 0.5 meV per formula unit was kept. The cations are in one fixed quasi-random arrangement. Coordinations are Hoppe's effective ones, with their weighted bond lengths. PET-MAD tried each compensating vacancy or guest anion on each site in turn, separately in each stress-free phase. The search for the tetragonal phase leans against forms in which Hf and Zr lose their eighth bond, and of two searches for a sevenfold phase, one that keeps it whole is preferred to one that half collapses. Each rival phase is clamped to the same plane, in the lowest of the orientations that fit it best. The polar phase has the film's named orientation, and is listed again in its own lowest one, which is the fair match for its rivals. Lattices are in the first one's axes. The orientations that are tried follow the pure phase's shape and symmetry, so with dopants or vacancies an untried one can lie lower. The other methods keep the main one's orientations, which needn't be their lowest, as the functionals differ in how far they favour a denser one. A phase that wasn't found may last in an orientation that fits less well. Two cells' levels are lined up by the mean electrostatic potential at their O atoms. There is no vibrational, surface or interface energy.", "known_errors": ["The checks against measurements give mean differences, for r²SCAN+rVV10 unless another method is named. Our marks were set beforehand. A value's is in brackets, and changes between compositions or stresses have to be within 50% of their size, with 80% going the right way.", "The polar phase's lattice constants, against measured ones of HfO2 with Ce, Y or Zr and of ZrO2: 0.6% off on 16 values (mark 1%). This met our marks.", "The HSE06 gap, against a film of Hf0.5Zr0.5O2: 6% too high on 1 value (mark 10%). This met our marks.", "The tetragonal phase's energy over the monoclinic's at 0 K, against the heats of that change in hot HfO2 and ZrO2: 28% too high on 2 values (mark 30%); the change is 98% off. This missed our marks.", "Whether the dopants with which one lab found a high remanent polarisation (Y, La, Sr, Ba, Nd, Sm and Er) favour polar over monoclinic HfO2, at 6.25%, more than those with a low one (Al, Ga, In, Mg, Co and Ni): 42 of 42 pairs go the right way. This met our marks. The order within either group wasn't tested.", "Which way HfO2's phases move with more Y, Sr, Ba, Mg or Ce, against experiment: 5 of 6 go the right way. This met our marks. The wrong one is Mg's.", "Other dopants weren't checked, nor the effects of vacancies or strain.", "VASP's r²SCAN+rVV10 differs by 6% on 23 energies (of 36 meV per formula unit on average).", "In undoped crystals, on 33 energies (of 47 meV per formula unit on average), the differences from the RPA are 6% for r²SCAN+rVV10, 33% for r²SCAN, 13% for PBEsol, 35% for LDA and 50% for HSE06.", "A doped cell's stress-free phases are searched twice, the second time harder. So a lower form may remain.", "Another quasi-random arrangement of the dopants changed 84 energies between phases by 24% on average, and 28 meV per formula unit at most."], "energy_over_the_polar_phase_meV_per_formula_unit": {"antipolar orthorhombic (Pbca)": {"r²SCAN+rVV10": -18.0, "r²SCAN": -14.0, "PBEsol": -14.5, "LDA": -16.5, "HSE06": -11.5, "methods_agree_on_the_sign": "yes"}, "tetragonal (P4₂/nmc)": {"r²SCAN+rVV10": -5.0, "r²SCAN": -1.3, "PBEsol": -4.8, "LDA": -22.2, "HSE06": -0.6, "methods_agree_on_the_sign": "too close to tell"}, "best-oriented polar": {"r²SCAN+rVV10": 0.0, "r²SCAN": 0.0, "PBEsol": 0.0, "LDA": 0.0, "HSE06": 0.0, "methods_agree_on_the_sign": "too close to tell"}}, "lowest_of_these": {"r²SCAN+rVV10": "antipolar", "r²SCAN": "antipolar", "PBEsol": "antipolar", "LDA": "tetragonal", "HSE06": "antipolar"}, "changes": {"from": "ZrO2 with Zn on 3.12% of the cation sites and compensating vacancies on 1.56% of the O sites, as a (111) film at 0% biaxial strain", "the antipolar orthorhombic (Pbca) phase's energy over that of the polar phase in the film's named orientation, in meV per formula unit": {"r²SCAN+rVV10": -10.2, "r²SCAN": -10.5, "PBEsol": -9.3, "LDA": -9.1, "HSE06": -10.6, "methods_agree_on_the_sign": "yes"}, "the tetragonal (P4₂/nmc) phase's energy over that of the polar phase in the film's named orientation, in meV per formula unit": {"r²SCAN+rVV10": -18.2, "r²SCAN": -18.5, "PBEsol": -17.8, "LDA": -19.7, "HSE06": -19.2, "methods_agree_on_the_sign": "yes"}, "the best-oriented polar phase's energy over that of the polar phase in the film's named orientation, in meV per formula unit": {"r²SCAN+rVV10": 0.0, "r²SCAN": 0.0, "PBEsol": 0.0, "LDA": 0.0, "HSE06": 0.0, "methods_agree_on_the_sign": "too close to tell"}, "the polar phase's gap, in eV": {"r²SCAN+rVV10": 0.01, "r²SCAN": 0.01, "PBEsol": 0.01, "LDA": 0.0, "HSE06": 0.03, "methods_agree_on_the_sign": "too close to tell"}, "the polar phase's last filled and first empty levels, in eV": {"HSE06": [0.02, 0.05]}}, "phases": {"polar orthorhombic (Pca2₁)": {"search": "PET-MAD relaxed 17 starts, of which 17 kept this phase, and r²SCAN+rVV10 refined 1.", "r²SCAN+rVV10": {"a_b_c_A": [5.222, 5.028, 5.061], "angles_deg": [88.4, 88.5, 88.5], "volume_per_cation_site_A3": 33.19, "by_element": {"Zn": {"coordination": 4.9, "bond_A": 2.066, "bader_charge_e": 1.37}, "Zr": {"coordination": 6.7, "bond_A": 2.13, "bader_charge_e": 2.68}, "O": {"coordination": 3.4, "bond_A": 2.128, "bader_charge_e": -1.34}}, "mean_anion_shifts_from_fluorite_A": {"tetragonal_along_a": 0.343, "polar_along_c": 0.287, "antipolar_along_c": 0.286}, "mean_stress_in_the_plane_GPa": -7.4, "rms_shift_from_the_pure_phase_A": 0.09}, "r²SCAN": {"a_b_c_A": [5.238, 5.039, 5.077], "angles_deg": [88.4, 88.5, 88.5]}, "PBEsol": {"a_b_c_A": [5.21, 5.019, 5.05], "angles_deg": [88.4, 88.5, 88.5]}, "LDA": {"a_b_c_A": [5.167, 4.984, 5.009], "angles_deg": [88.4, 88.5, 88.5]}, "gap_eV": {"r²SCAN+rVV10": 3.87, "r²SCAN": 3.94, "PBEsol": 3.49, "LDA": 3.44, "HSE06": 5.07}, "lowest_sites_found": [{"what": "anion vacancy", "bonded_sites": ["Zn", "Zr", "Zr"], "nearest_dopant_A": 2.1}]}, "monoclinic (P2₁/c)": {"search": "PET-MAD relaxed 18 starts, of which 14 kept this phase, and r²SCAN+rVV10 refined 2.", "not_found": "In r²SCAN+rVV10 it relaxed to a structure nearer to the tetragonal phase. It ended 0.14 Å rms from the pure tetragonal phase, with 0 atoms over 0.7 Å from its sites, and 8% of the way to the antipolar phase. That end lies at -3.8 meV per formula unit from the polar phase."}, "antipolar orthorhombic (Pbca)": {"search": "PET-MAD relaxed 22 starts, of which 22 kept this phase, and r²SCAN+rVV10 refined 2.", "r²SCAN+rVV10": {"a_b_c_A": [5.22, 5.005, 5.062], "angles_deg": [88.7, 88.5, 88.8], "volume_per_cation_site_A3": 33.04, "by_element": {"Zn": {"coordination": 5.6, "bond_A": 2.118, "bader_charge_e": 1.37}, "Zr": {"coordination": 6.7, "bond_A": 2.134, "bader_charge_e": 2.68}, "O": {"coordination": 3.4, "bond_A": 2.132, "bader_charge_e": -1.34}}, "mean_stress_in_the_plane_GPa": -6.3}, "r²SCAN": {"a_b_c_A": [5.233, 5.018, 5.076], "angles_deg": [88.7, 88.6, 88.8]}, "PBEsol": {"a_b_c_A": [5.209, 4.996, 5.051], "angles_deg": [88.7, 88.5, 88.8]}, "LDA": {"a_b_c_A": [5.168, 4.961, 5.011], "angles_deg": [88.7, 88.5, 88.7]}, "gap_eV": {"r²SCAN+rVV10": 4.0, "r²SCAN": 4.08, "PBEsol": 3.59, "LDA": 3.55, "HSE06": 5.17}, "last_filled_and_first_empty_levels'_shifts_from_the_polar_phase_eV": {"HSE06": [-0.12, -0.02]}, "lowest_sites_found": [{"what": "anion vacancy", "bonded_sites": ["Zn", "Zr", "Zr"], "nearest_dopant_A": 2.0}]}, "tetragonal (P4₂/nmc)": {"search": "PET-MAD relaxed 27 starts, of which 25 kept this phase, and r²SCAN+rVV10 refined 4.", "r²SCAN+rVV10": {"a_b_c_A": [5.196, 5.068, 5.07], "angles_deg": [87.9, 88.7, 88.4], "volume_per_cation_site_A3": 33.34, "by_element": {"Zn": {"coordination": 3.8, "bond_A": 1.989, "bader_charge_e": 1.36}, "Zr": {"coordination": 6.6, "bond_A": 2.146, "bader_charge_e": 2.69}, "O": {"coordination": 3.3, "bond_A": 2.143, "bader_charge_e": -1.35}}, "mean_stress_in_the_plane_GPa": -2.7, "rms_shift_from_the_pure_phase_A": 0.12, "share_of_Hf_and_Zr_with_eight_bonds_of_those_that_vacancies_allow": 1.0}, "r²SCAN": {"a_b_c_A": [5.233, 5.085, 5.089], "angles_deg": [87.8, 88.4, 88.1]}, "PBEsol": {"a_b_c_A": [5.181, 5.059, 5.06], "angles_deg": [87.9, 88.7, 88.4]}, "LDA": {"a_b_c_A": [5.1, 5.015, 5.014], "angles_deg": [88.0, 89.2, 88.9]}, "gap_eV": {"r²SCAN+rVV10": 4.38, "r²SCAN": 4.42, "PBEsol": 3.94, "LDA": 3.88, "HSE06": 5.59}, "last_filled_and_first_empty_levels'_shifts_from_the_polar_phase_eV": {"HSE06": [-0.18, 0.34]}, "lowest_sites_found": [{"what": "anion vacancy", "bonded_sites": ["Zn", "Zr", "Zr", "Zr"], "nearest_dopant_A": 2.0}]}, "best-oriented polar": {"search": "PET-MAD relaxed 22 starts, of which 22 kept this phase, and r²SCAN+rVV10 refined 2.", "r²SCAN+rVV10": {"a_b_c_A": [5.222, 5.028, 5.061], "angles_deg": [88.4, 88.5, 88.5], "volume_per_cation_site_A3": 33.19, "by_element": {"Zn": {"coordination": 4.9, "bond_A": 2.066, "bader_charge_e": 1.37}, "Zr": {"coordination": 6.7, "bond_A": 2.13, "bader_charge_e": 2.68}, "O": {"coordination": 3.4, "bond_A": 2.128, "bader_charge_e": -1.34}}, "mean_stress_in_the_plane_GPa": -7.4}, "r²SCAN": {"a_b_c_A": [5.238, 5.039, 5.077], "angles_deg": [88.4, 88.5, 88.5]}, "PBEsol": {"a_b_c_A": [5.21, 5.019, 5.05], "angles_deg": [88.4, 88.5, 88.5]}, "LDA": {"a_b_c_A": [5.167, 4.984, 5.009], "angles_deg": [88.4, 88.5, 88.5]}, "gap_eV": {"r²SCAN+rVV10": 3.87, "r²SCAN": 3.94, "PBEsol": 3.49, "LDA": 3.44, "HSE06": 5.07}, "last_filled_and_first_empty_levels'_shifts_from_the_polar_phase_eV": {"HSE06": [0.0, 0.0]}}, "non-polar orthorhombic (Pbcn)": {"not_found": "It wasn't found without stress, so it wasn't tried as a film."}}, "r²SCAN+rVV10_structure_of_the_polar_phase": {"cell_A": [[10.443, 0.14, 0.135], [0.126, 10.055, 0.135], [0.126, 0.14, 10.12]], "fractional_positions": {"Zn": "0.0317 0.0244 0.0214", "Zr": "0.0162 0.0064 0.4971; 0.9864 0.2405 0.2456; 0.9852 0.2387 0.7497; 0.0129 0.5122 0.0006; 0.0157 0.5032 0.4969; 0.9852 0.7452 0.2512; 0.9870 0.7350 0.7315; 0.2357 0.0119 0.2524; 0.2278 0.0106 0.7566; 0.2659 0.2417 0.9974; 0.2657 0.2389 0.5006; 0.2340 0.5118 0.2480; 0.2347 0.5087 0.7520; 0.2621 0.7474 0.9979; 0.2675 0.7412 0.5003; 0.5169 0.0088 0.9989; 0.5168 0.0081 0.4996; 0.4847 0.2412 0.2485; 0.4833 0.2390 0.7462; 0.5090 0.5038 0.0018; 0.5145 0.5058 0.5018; 0.4814 0.7418 0.2501; 0.4821 0.7426 0.7487; 0.7403 0.0123 0.2446; 0.7385 0.0126 0.7479; 0.7700 0.2380 0.9964; 0.7675 0.2392 0.4976; 0.7360 0.5054 0.2532; 0.7344 0.5076 0.7542; 0.7482 0.7364 0.0105; 0.7627 0.7396 0.5007", "O": "0.1389 0.1532 0.1309; 0.1184 0.1491 0.3782; 0.1308 0.1419 0.6252; 0.1249 0.1607 0.8745; 0.0647 0.4172 0.1836; 0.1859 0.4106 0.4298; 0.0673 0.4116 0.6819; 0.1853 0.4192 0.9364; 0.1284 0.6518 0.1230; 0.1185 0.6465 0.3752; 0.1325 0.6419 0.6208; 0.1101 0.6521 0.8725; 0.0664 0.9180 0.2072; 0.1897 0.9147 0.4392; 0.0623 0.9109 0.6844; 0.1620 0.9100 0.9341; 0.3864 0.1067 0.1252; 0.3691 0.1057 0.3757; 0.3817 0.1040 0.6265; 0.3681 0.1028 0.8756; 0.3185 0.3433 0.1797; 0.4368 0.3374 0.4348; 0.3152 0.3399 0.6812; 0.4350 0.3389 0.9284; 0.3800 0.6089 0.1261; 0.3670 0.6046 0.3758; 0.3829 0.6062 0.6271; 0.3623 0.6082 0.8763; 0.3162 0.8427 0.1791; 0.4365 0.8397 0.4320; 0.3117 0.8384 0.6860; 0.4326 0.8435 0.9310; 0.6340 0.1444 0.1224; 0.6201 0.1454 0.3729; 0.6315 0.1453 0.6220; 0.6171 0.1457 0.8738; 0.5664 0.4111 0.1854; 0.6848 0.4110 0.4338; 0.5673 0.4121 0.6865; 0.6850 0.4147 0.9358; 0.6260 0.6396 0.1296; 0.6161 0.6456 0.3776; 0.6323 0.6437 0.6285; 0.6099 0.6449 0.8799; 0.5737 0.9055 0.1762; 0.6868 0.9101 0.4260; 0.5678 0.9110 0.6811; 0.6949 0.9109 0.9293; 0.8873 0.1078 0.1204; 0.8695 0.1039 0.3717; 0.8834 0.1060 0.6214; 0.8660 0.1085 0.8691; 0.8159 0.3375 0.1805; 0.9345 0.3392 0.4287; 0.8144 0.3398 0.6793; 0.9311 0.3513 0.9251; 0.8774 0.6060 0.1260; 0.8660 0.6064 0.3753; 0.8820 0.6006 0.6253; 0.8660 0.6353 0.8774; 0.8233 0.8434 0.1673; 0.9363 0.8342 0.4399; 0.8170 0.8392 0.6830"}}, "run_times": ["one phase's search with PET-MAD, and its r²SCAN+rVV10 relaxations in our DFT code, 10 runs (95 atoms): 318 to 1,522 s each on 8 vCPUs (AMD EPYC).", "tighter r²SCAN+rVV10 relaxations of the phases in our DFT code, 5 runs (95 atoms): 47 to 73 s each on 8 vCPUs (AMD EPYC, AMD EPYC 9755).", "one phase's r²SCAN+rVV10 relaxations in our DFT code as a clamped film, with starts and steps from PET-MAD, 5 runs (95 atoms): 152 to 617 s each on 8 vCPUs (AMD EPYC, AMD EPYC 9755, Intel Xeon).", "r²SCAN+rVV10 single points in our DFT code, with a search for lower electronic states and Bader charges (95 atoms): 1,604 s on 8 vCPUs (AMD EPYC 9755).", "the phases, bands and saddle relaxed again in r²SCAN, in our DFT code, with steps from PET-MAD (95 atoms): 1,568 s on 8 vCPUs (AMD EPYC 9755).", "tighter r²SCAN relaxations of the phases in our DFT code (95 atoms): 196 s on 8 vCPUs (AMD EPYC 9755).", "r²SCAN single points in our DFT code, with a search for lower electronic states (95 atoms): 644 s on 8 vCPUs (AMD EPYC 9755).", "the phases, bands and saddle relaxed again in PBEsol, in our DFT code, with steps from PET-MAD (95 atoms): 1,608 s on 8 vCPUs (AMD EPYC 9755).", "tighter PBEsol relaxations of the phases in our DFT code (95 atoms): 206 s on 8 vCPUs (AMD EPYC 9755).", "PBEsol single points in our DFT code, with a search for lower electronic states (95 atoms): 184 s on 8 vCPUs (AMD EPYC 9755).", "the phases, bands and saddle relaxed again in LDA, in our DFT code, with steps from PET-MAD (95 atoms): 1,272 s on 8 vCPUs (AMD EPYC 9755).", "tighter LDA relaxations of the phases in our DFT code (95 atoms): 151 s on 8 vCPUs (AMD EPYC 9755).", "LDA single points in our DFT code, with a search for lower electronic states (95 atoms): 136 s on 8 vCPUs (AMD EPYC 9755).", "HSE06 single points in our DFT code, with a search for lower electronic states (95 atoms): 51 s on one H100."]}